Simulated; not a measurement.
{"formula": "Cs2Cd2S3", "space_group": "C2/m", "property": "Bader charges", "method": {"name": "r²SCAN+rVV10, with Bader's analysis of the density", "program": "our DFT code", "known_error": "In our tests on over 100 crystals, our DFT code's and VASP's mean charges of an element differed by 0.01 e in the median, and by about 0.3 e at most, in perchlorates, where our DFT code's match a calculation with all the electrons."}, "notes": ["Sites are numbered by element in the order of the structure's list, and are given only where an element's atoms differ by 0.05 e or more.", "A Bader charge is not an oxidation state: in a salt it's usually smaller, and in an alloy it also counts how the atoms share the space.", "Our own script averages the atoms' charges, and gives any maximum of the density on a bond between two like atoms of a non-metal or metalloid to those atoms.", "The remaining notes are on the crystal's structure and ground state.", "The gap in r²SCAN+rVV10 is typically 20 to 30% too narrow, by our tests."], "values": {"mean_charges_e": {"Cs": 0.8, "Cd": 0.87, "S": -1.11}, "charges_of_unlike_sites_e": {"S1": -1.17, "S2": -1.09}, "mean_basin_volumes_Å3": {"Cs": 38.1, "Cd": 20.3, "S": 32.8}}, "structure": {"cell": {"a": 14.136, "b": 4.253, "c": 8.664, "beta": 124.07}, "sites": [["Cs", "4i", 0.4352, 0, 0.6522], ["Cd", "4i", 0.1962, 0, 0.0775], ["S", "2a", 0, 0, 0], ["S", "4i", 0.1857, 0, 0.7599]], "relaxed_in": "r²SCAN+rVV10", "starting_structure": "a calculated one from the Alexandria database"}, "ground_state": {"method": "r²SCAN+rVV10", "program": "our DFT code", "energy_above_hull_meV_per_atom": 29, "magnetic_order": "none"}, "run_times": {"this_property": ["Our DFT code, r²SCAN+rVV10 single point with Bader charges (7 atoms, 200 k-points): 34 s on 4 vCPUs (Intel Xeon)."]}}